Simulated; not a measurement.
{"formula": "Bi6TeO12", "space_group": "R-3", "property": "point defect", "of": {"defect": "Fe on Te's site"}, "method": {"name": "DD-RSH-CAM supercell at one k-point, with the atoms held where r²SCAN+rVV10 left them after a search in PBEsol, and corrected for its size", "program": "VASP 6.6.1, with our DFT code for the band gap and the permittivities, and pydefect 0.10.1 for the correction", "known_error": "Only four levels of V to Ni in semiconductors were checked, which were 0.5 eV from measured ones on average and up to 1.2."}, "notes": ["Charges from +4 to −5 were calculated, in a supercell of 76 atoms whose images lie 10.4 Å apart. There, at one mean-value k-point, away from Γ, VASP relaxed 58 defect structures with PBEsol, and then, with r²SCAN+rVV10, the best at each charge that the defect held. A relaxation stops, often at its first step in the second functional, once it is predicted to gain under 4 meV more in the first or 8 meV in the second, and that gain is counted. One that runs out of steps may have up to 50 meV left. The size correction (after Kumagai and Oba) uses a static permittivity of 21 to 40 by axis.", "Only the nearest neighbours are listed, so longer bonds may be left out.", "In our tests on nine oxides of Zn, Cd or main-group metals, DD-RSH-CAM's gap was always wider than the measured one, by 0.7 eV on average. So this gap may be too wide, and levels may lie nearer one edge or both than is given.", "The remaining notes are on the crystal's structure and ground state.", "Without spin–orbit coupling, a wide gap in r²SCAN+rVV10 of an oxide of Bi is typically within about 10% of the measured edge of absorption.", "With spin–orbit coupling a gap in r²SCAN+rVV10 is usually too narrow, so it needn't be nearer the real one than the gap without."], "caution": "Some of these results are doubtful; see the notes after them.", "values": {"host_band_gap_eV": 4.14, "stable_charges": null, "transition_levels": [{"charges": "+4/+3", "above_valence_band_eV": null, "below_conduction_band_eV": null}, {"charges": "+3/+2", "above_valence_band_eV": null, "below_conduction_band_eV": null}, {"charges": "+2/-3", "above_valence_band_eV": null, "below_conduction_band_eV": null}, {"charges": "-3/-5", "above_valence_band_eV": null, "below_conduction_band_eV": null}]}, "structure": {"cell": {"a": 10.41, "c": 9.317}, "sites": [["Bi", "18f", 0.0465, 0.2393, 0.6558], ["Te", "3a", 0, 0, 0], ["O", "18f", 0.0428, 0.172, 0.8845], ["O", "18f", 0.039, 0.2019, 0.3902]], "relaxed_in": "r²SCAN+rVV10", "starting_structure": "a calculated one from the Open Quantum Materials Database"}, "ground_state": {"method": "r²SCAN+rVV10", "program": "our DFT code", "energy_above_hull_meV_per_atom": 17, "magnetic_order": "none"}, "notes_on_the_results": {"notes": ["VASP then ran DD-RSH-CAM on ten of the defect's structures and on the perfect cell, with the atoms held. Those are the states that were stable in r²SCAN or might become so, with any other spin that lay lowest in PBEsol but that neither of the two could hold, and the hybrid hasn't tested any other charge. The valence-band top is the perfect cell's highest level, moved by r²SCAN's step from its k-point to the true top, and the gap of 4.1 eV is DD-RSH-CAM's by our DFT code. These values leave out spin–orbit coupling, which narrows the ground state's gap by 0.23 eV. DD-RSH-CAM's share of exact exchange falls from 100% at short range to 18% at long range, which is the inverse of the crystal's electronic permittivity, and is half way between at 0.4 Å.", "As the Fermi level rises through the gap, the defect's charge seems to go from +4 to +3, then +2, then −3, then −5. (+4/+3) isn't settled, and came out 0.48 eV above the valence-band top and 3.65 eV below the conduction-band bottom. (+3/+2) isn't settled, and came out 0.57 eV above the valence-band top and 3.57 eV below the conduction-band bottom. (+2/−3) isn't settled, and came out 1.04 eV above the valence-band top and 3.09 eV below the conduction-band bottom. It takes more than one electron at once (negative U), and there the charge +1 lies 0.19 eV higher, 0 lies 0.88 eV higher, −1 lies 0.64 eV higher and −2 lies 0.38 eV higher. (−3/−5) isn't settled, and came out 3.37 eV above the valence-band top and 0.77 eV below the conduction-band bottom. It takes more than one electron at once (negative U), and there the charge −4 lies 2.49 eV higher.", "Counting from the valence-band top, the study from r²SCAN+rVV10's energies, in HSE06's gap of 3.5 eV, has (+3/+2) at 0.48 eV; (+2/+1) at 0.57 eV; (+1/−1) at 0.74 eV; (−1/−2) at 1.46 eV; (−2/−3) at 1.52 eV; (−3/−5) at 2.76 eV. That puts (+3/+2) 3.04 eV, (+2/+1) 2.96 eV, (+1/−1) 2.79 eV, (−1/−2) 2.06 eV, (−2/−3) 2.01 eV and (−3/−5) 0.77 eV below HSE06's conduction-band bottom. Not all of that study's levels are settled.", "At a charge of −5, with five unpaired electrons and 89% of the atoms' spin on one Fe, it has 6 O at 2.02 to 2.08 Å, where Te had 6 O at 1.94 Å. At a charge of −3, with five unpaired electrons and 90% of the atoms' spin on one Fe, it has 6 O at 2.03 to 2.10 Å, where Te had 6 O at 1.94 Å. At a charge of +2, with four unpaired electrons and 64% of the atoms' spin on one Fe, it has 6 O at 1.76 to 2.02 Å, where Te had 6 O at 1.94 Å, and lies 0.5 Å off the site, and one O atom has moved 0.8 Å off its site, and two O have formed a bond of 1.38 Å. At a charge of +3, with one unpaired electron and 56% of the atoms' spin on one Fe, it has 6 O at 1.75 to 2.06 Å, where Te had 6 O at 1.94 Å, and lies 0.7 Å off the site, and 2 O atoms have moved 0.6 to 0.7 Å towards the defect's site, and two O have formed a bond of 1.34 Å. At a charge of +4, with two unpaired electrons and 49% of the atoms' spin on one Fe, it has 6 O at 1.75 to 2.06 Å, where Te had 6 O at 1.94 Å, and lies 0.7 Å off the site, and one O atom has moved 0.9 Å towards the defect's site, and two O have formed a bond of 1.34 Å.", "At a charge of +4, DD-RSH-CAM leaves a force of 2.7 eV/Å, net of any in the perfect cell, on an atom, so that state might gain up to some tenths of an eV by relaxing.", "At a charge of −4 at least one starting structure didn't settle, or rearranged the whole cell, and is left out. Where Fe has a partly filled d or f shell, its levels are less sure, since its structures and spins come from semilocal functionals, and a hybrid too can misplace such a shell. At a charge of +4 and +3 the host's own atoms have taken moments in the hybrid, which the runs without spin lack. That can make it far too stable, so these levels and energies can't be trusted. At a charge of −5 the correction for the cell's size is 1.8 eV. It takes the charge as a point, and hasn't been tested here at so high a charge, so what rests on that state is less sure than usual."]}, "run_times": {"this_property": ["Our DFT code, r²SCAN DFPT permittivity and Born charges with their ground state (19 atoms, 54 k-points, further k-points of its own for the field's response): 12 s on 16 vCPUs (AMD EPYC).", "Our DFT code, RPA@r²SCAN dielectric matrix at one q-point with its ground state (19 atoms, 4 k-points, 1,216 empty bands, 150 eV screening cutoff): 25 s on 16 vCPUs (AMD EPYC).", "Our DFT code, DD-RSH-CAM single point (19 atoms, 54 k-points): 69 s on 16 vCPUs (AMD EPYC).", "Our DFT code, DD-RSH-CAM's screened stand-in single point with band energies (19 atoms, 54 k-points, bands at 3 k-points): 2.2 min on 16 vCPUs (AMD EPYC).", "Our DFT code, r²SCAN single point (19 atoms, 54 k-points): 9 s on 4 vCPUs (AMD EPYC).", "Our DFT code, r²SCAN single point (19 atoms, 144 k-points): 9 s on 16 vCPUs (AMD EPYC).", "Our DFT code, r²SCAN single point with band energies, 3 runs (19 atoms, 54 k-points): from 9 s (bands at 48 k-points) to 12 s (bands at 68 k-points) on 16 vCPUs (AMD EPYC), summing to 30 s.", "Our DFT code, r²SCAN single point with band energies (19 atoms, 80 k-points, bands at 4 k-points): 12 s on 4 vCPUs (AMD EPYC).", "Our DFT code, HSE06 single point with band energies (19 atoms, 54 k-points, bands at 3 k-points): 1.8 min on 16 vCPUs (AMD EPYC).", "Our DFT code, r²SCAN DFPT Γ-point phonons, permittivity and Born charges with their ground state (19 atoms, 54 k-points, further k-points of its own for the field's response): 49 s on 16 vCPUs (AMD EPYC).", "pydefect, finite-size charge corrections, 71 runs: 2 to 4 s each on 4 vCPUs, summing to 3.2 min.", "Its runs, timed or not, include those on the perfect crystal, and the semilocal search for the defect's structures."]}}